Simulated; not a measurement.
{"formula": "TlErS2", "space_group": "R-3m", "property": "surface energy and band edges", "of": {"face": "(1 0 -1 4)", "termination": "S, with TlEr at 0.20 Å beneath it as cut"}, "method": {"name": "r²SCAN+rVV10 on a slab, with HSE06 for the band edges that are marked so", "program": "our DFT code", "known_error": "In our tests on ten faces, ionisation energies were on average 0.4 eV off in HSE06 and 0.8 in r²SCAN, and up to 1.1 and 1.7 too low (MgO), and seven faces' affinities 0.3 and 0.4 eV off on average, and up to 0.9 and 1.2; the surface energy is untested."}, "notes": ["The cut breaks 5.8 Er–S (2.71 Å) and 5.8 Tl–S (3.20 Å) bonds per nm², for the two new faces together.", "The band edges leave out the 4f levels of Er, which may really lie in the gap and set the ionisation energy or the affinity.", "The slab is bare and stoichiometric. A learned potential (PET-OMat) chose its cut and starting positions, from which r²SCAN+rVV10 relaxed it, with its middle held. A reconstruction may have been missed.", "The remaining notes are on the crystal's structure and ground state.", "Er is calculated as trivalent, with its 4f electrons held in the core, so their moment and levels are left out. Its PAW file is pslibrary's, regenerated with an added f projector that was set by agreement with VASP.", "The gap in r²SCAN+rVV10 is typically 20 to 30% too narrow, by our tests.", "With spin–orbit coupling a gap in r²SCAN+rVV10 is usually too narrow, so it needn't be nearer the real one than the gap without.", "The ground state's values with spin–orbit coupling are our DFT code's without it, plus the changes that VASP finds in r²SCAN, since our DFT code can't add it with our PAW files that hold 4f electrons in the core."], "caution": "The crystal's structure or ground state is in some doubt; see the notes after the results.", "structure": {"cell": {"a": 3.945, "c": 22.391}, "sites": [["Tl", "3a", 0, 0, 0], ["Er", "3b", 0, 0, 0.5], ["S", "6c", 0, 0, 0.2326]], "relaxed_in": "r²SCAN+rVV10", "starting_structure": "a measured one from the Crystallography Open Database", "slab": {"atoms": 28, "thickness_A": 20.4, "surface_cell": {"a": 3.94, "b": 8.74, "gamma": 90.0}}}, "values": {"surface_energy_J_per_m2": 0.58, "ionisation_energy_eV": 4.37, "electron_affinity_eV": 2.78, "ionisation_energy_hse06_eV": 4.48, "electron_affinity_hse06_eV": 2.56, "gap_at_face_eV": 1.59, "tensile_surface_stress_averaged_over_directions_N_per_m": 0.5, "outer_atoms_move_out_from_slab_middle_A": {"S": -0.08}}, "ground_state": {"method": "r²SCAN+rVV10", "program": "our DFT code", "energy_above_hull_meV_per_atom": 0, "magnetic_order_without_4f_moments": "none"}, "notes_on_the_results": {"notes": ["The values leave out spin–orbit coupling, which takes the crystal's gap from 1.59 to 1.47 eV, and can move both band edges.", "The remaining notes are on the crystal's structure and ground state.", "The ground state's band edges weren't searched for again with spin–orbit coupling, so its gap with that may be too wide."]}, "run_times": {"this_property": ["The learned potential PET-OMat, first guess at the structure, which DFT may not use (4 atoms): 7 s on 4 vCPUs (Intel Xeon).", "The learned potential PET-OMat, screening and relaxations of candidate slabs, 3 runs (at most 128 atoms): from 24 s (1 face) to 2.5 min (13 faces) on 16 vCPUs (AMD EPYC), summing to 3.5 min.", "Our DFT code, r²SCAN+rVV10 relaxation in a fixed cell, 6 runs (cell with vacuum): from 9 s (16 atoms, 15 k-points, 5 steps) to 39 s (40 atoms, 10 k-points, 6 steps) on 16 vCPUs (AMD EPYC), summing to 2.1 min.", "Our DFT code, r²SCAN+rVV10 single point, 7 runs: from 10 s (4 atoms, 162 k-points) to 45 s (28 atoms, 4 k-points, cell with vacuum) on 4 vCPUs (AMD EPYC), summing to 2.6 min.", "Our DFT code, r²SCAN+rVV10 single point, 5 runs (cell with vacuum): from 10 s (28 atoms, 18 k-points) to 22 s (40 atoms, 12 k-points) on 16 vCPUs (AMD EPYC), summing to 68 s.", "Our DFT code, r²SCAN+rVV10 single point with band energies, 3 runs (cell with vacuum): from 18 s (24 atoms, 18 k-points, bands at 26 k-points) to 44 s (40 atoms, 12 k-points, bands at 21 k-points) on 16 vCPUs (AMD EPYC), summing to 85 s.", "Our DFT code, r²SCAN+rVV10 single point with band energies, 2 runs (4 atoms, bands at 1 k-point): 7 s (100 k-points) and 7 s (81 k-points) on 4 vCPUs (AMD EPYC).", "Our DFT code, HSE06 single point with band energies, 2 runs (4 atoms, 100 k-points): 11 s (bands at 1 k-point) and 26 s (bands at 3 k-points) on 16 vCPUs (AMD EPYC).", "Our DFT code, HSE06 single point, 3 runs (cell with vacuum): from 1.7 min (16 atoms, 8 k-points) to 7.6 min (28 atoms, 4 k-points) on 16 vCPUs (AMD EPYC), summing to 14 min.", "Together these used 6.3 vCPU-hours.", "These runs were for 3 cuts of its faces together."]}}